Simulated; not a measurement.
{"formula": "Ti4SnGeN2", "space_group": "P-6m2", "property": "plasma frequency and Fermi velocity", "method": {"name": "r²SCAN", "program": "The DFT code and BoltzTraP2 26.3.1", "known_error": "In our tests on 28 metals, its plasma frequencies missed the measured ones by 13% in the median and were mostly too high, most of all in the magnets Fe and FeSn, at 1.7 and 2.6 times the measured."}, "notes": ["BoltzTraP2 interpolated the bands from 364 irreducible k-points. The sums over the Fermi surface are at 300 K, without spin–orbit coupling. The plasma frequency is Drude's, unscreened. All electrons are taken to have one mean free path λ, which isn't calculated. Correlations that make electrons heavier are left out."], "structure": {"cell": {"a": 3.073, "c": 13.235}, "sites": [["Ti", "2g", 0, 0, 0.3455], ["Ti", "2h", "1/3", "2/3", 0.1748], ["Sn", "1a", 0, 0, 0], ["Ge", "1d", "1/3", "2/3", 0.5], ["N", "2i", "2/3", "1/3", 0.26]], "relaxed_in": "r²SCAN", "starting_structure": "a calculated one from the Open Quantum Materials Database"}, "values": {"plasma_frequency_eV": 4.8, "rms_fermi_velocity_1e5_m_per_s": 4.37, "resistivity_times_mean_free_path_1e-16_ohm_m2": 10.8, "lowest_plasma_frequency_eV": 2.53, "highest_plasma_frequency_eV": 5.6, "resistivity_times_mean_free_path_along_best_axis_1e-16_ohm_m2": 8.2, "resistivity_times_mean_free_path_along_worst_axis_1e-16_ohm_m2": 29.8}, "ground_state": {"method": "r²SCAN", "program": "dft", "energy_above_hull_meV_per_atom": 56, "magnetic_order": "none"}, "notes_on_the_results": {"notes": ["The plasma frequency is 5.60 eV in the ab plane and 2.53 along c, with a root mean square of 4.80. On their own k-mesh, these sums have 0.62 states per eV and atom at the Fermi level.", "The resistivity times λ is 8.20 × 10⁻¹⁶ Ω m² in the ab plane and 29.8 along c, with a harmonic mean of 10.8."]}, "run_times": {"this_property": ["r²SCAN single point with band energies, 2 runs (8 atoms, 507 k-points): 16 s (bands at 81 k-points) and 23 s (bands at 144 k-points) on 4 vCPUs (AMD EPYC).", "r²SCAN single point with band energies, 3 runs (8 atoms, 507 k-points): from 12 s to 14 s (both of those: bands at 320 k-points) on 16 vCPUs (AMD EPYC), summing to 38 s.", "BoltzTraP2, band interpolation and Boltzmann transport, 3 runs (8 atoms, 8 bands): from 10 s (81 irreducible k-points) to 11 s (364 irreducible k-points) on 4 vCPUs (AMD EPYC), summing to 31 s.", "Together these used 15 vCPU-minutes."]}}